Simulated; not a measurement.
{"step": "SiF4* → SiF3* + F*", "covered_by": "Si*, 18 in the cell, or 16.2 a nm²", "face": "Mo(321)", "about": "Part of a network of reactions for the thermal atomic layer deposition of Mo on itself. The slab was cut from the crystal at rev-vdW-DF2's lattice (a = 3.149 Å), and is 8.2 Å thick, with its lowest 45% of atoms held. It has narrow (110) terraces, between close-packed steps. In rev-vdW-DF2's tests of this slab with Cl, CO and an adatom, a finer k-mesh than the energies' moved an energy of adsorption by up to 0.02 eV (0.9%), a wider cell (where the site was the same) by 0.010 eV (0.5%), and more held layers by 0.007 eV (0.4%), where the percentages are of those energies' mean size.", "method": "Plane-wave PAW DFT in our DFT code. rev-vdW-DF2 made the structures and vibrations, from starts that learned potentials proposed, and r²SCAN+rVV10, optB88-vdW and RPBE are single points on those structures. optB88-vdW is close kin to rev-vdW-DF2, so their agreement shows little. RPBE has no dispersion, so it binds large fragments too weakly, to the slab and to each other. A star marks what is adsorbed. Energies are electronic, with no zero-point energy unless they say so. PET-MAD ran with D3 dispersion. The slab is Mo66, with its lowest 30 atoms held, in a cell of 1.11 nm² by 27.5 Å, with a dipole correction. Its k-mesh is 2×2 shifted for structures and 3×3 for energies, which are extrapolated from a Gaussian smearing of 0.2 eV. Each energy had a search for lower electronic states. rev-vdW-DF2's also tested for a magnet, and the other methods have spin only where it found one. In a bond or a structure the slab's atoms are marked (s) and the layer's (l), and z is from the slab's highest atom under the layer alone. Atoms count as bonded within 1.22 times the sum of their covalent radii plus 0.1 Å, and hollows of different stacking aren't told apart. Wavenumbers are with the slab held still, so by the reduced mass the stretch of a bond to one of its atoms is too low, by up to about half where that atom is much the lighter. The layer is held still too, so the stretch of a heavy atom's bond to one of its light atoms can be several times too low. The layer serves as the surface. Its atoms stay near their places in the lowest arrangement found in which all touch the slab, and none of the slab's moves by over about 1.8 Å. Each energy is taken against that layer alone. Whatever the equation names is added to the whole layer. Whether such a layer would form, or last at a process's temperature, isn't tested here. Each reactant and product is at its lowest found, in a cell of its own with the whole layer. But SiF4* was sought by landing the free molecule, so a lower form may lie behind a barrier. A path may pass through such a form, and the values still count from the given one.", "the_layer_alone_in_rev-vdW-DF2": {"copies_by_their_bonds": {"Si to 3 Mo": 5, "Si to 2 Mo": 4, "Si to 6 Mo": 4, "Si to 1 Mo": 2, "Si to 4 Mo": 2, "Si to 5 Mo": 1}, "contacts_of_bonding_length_between_copies": {"Si–Si": 29}}, "search": "The learned potential PET-MAD began 18 scans and 40 guesses with the bonds half made, and refined the lowest. DFT tried 3 of its lowest paths, and a lower one may exist. Moves between sites are taken to be faster than the step.", "known_errors": ["Against 15 barriers of small molecules on Ru, Rh, Ir and NiAl, derived from measurements (three are those of functionals that match molecular beams, one of them RPBE), the mean absolute error was 0.41 eV (46% of the mean size) in rev-vdW-DF2, 0.50 (55%) in r²SCAN+rVV10, 0.35 (39%) in optB88-vdW and 0.16 (18%) in RPBE. On average rev-vdW-DF2 put the 7 from the gas 0.56 eV (77%) too low, the 5 splittings on the surface 0.29 eV (31%) too low and the 3 recombinations 0.28 eV (22%) too high. In rev-vdW-DF2, 29 differences between them of over 0.2 eV (0.87 on average) were 58% off, and 86% had the right sign. So rev-vdW-DF2 missed our pass mark (0.2 eV and 25%, with differences under 50% off and 85% right in sign). RPBE met it. Trends between faces are barely tested. No measured case had a halogen, a precursor or a large ligand, or was on Mo or a silicide.", "That check is of clean faces. Among spectators only two values were checked, water's binding among O on Ru and CO's barrier to burning among O on Rh (with 0.44 of a layer, against the measured 0.5), and the mean absolute error was 0.18 eV (20% of the mean size) in rev-vdW-DF2, 0.33 (37%) in r²SCAN+rVV10, 0.18 (21%) in optB88-vdW and 0.27 (30%) in RPBE. These are too few for a pass.", "A lower arrangement may exist. A fragment that is no step's reactant has seldom had such a start.", "Of 161 random states and tops on covered faces, a search twice as long from another seed found one lower by over 0.1 eV for 29 (18%), by 1.12 eV at most, and only a higher one for 25. It found one for 1 of the 2 that had none.", "In 14 random cases with no spin in the narrower cells, VASP's r²SCAN+rVV10 gave the saddles' heights over their two ends within 0.008 eV of this program's on average (1.0% of their mean size), and 0.04 eV at worst."], "outcome": "The top is a saddle that was converged on DFT's forces, with a negative curvature along its mode. DFT relaxations from its two sides gave the structures before and after it. Those could stop at 0.05 eV/Å, so either may be a shelf and no true minimum.", "top_above_the_reactants_eV": {"covered": {"rev-vdW-DF2": 1.13, "r²SCAN+rVV10": 1.17, "optB88-vdW": 1.16, "RPBE": 1.46, "range": "0.33 eV, 27% of their mean size (0.04 eV without RPBE)"}, "clean": {"rev-vdW-DF2": 0.13, "r²SCAN+rVV10": 0.09, "optB88-vdW": 0.15, "RPBE": 0.26}}, "top_above_the_free_molecule_eV": {"covered": {"rev-vdW-DF2": 0.89, "r²SCAN+rVV10": 0.88, "optB88-vdW": 0.83, "RPBE": 1.59, "range": "0.76 eV, 73% of their mean size (0.06 eV without RPBE)", "signs": "agree"}, "clean": {"rev-vdW-DF2": -0.15, "r²SCAN+rVV10": -0.34, "optB88-vdW": -0.2, "RPBE": 0.4}}, "top_above_the_products_eV": {"covered": {"rev-vdW-DF2": 1.4, "r²SCAN+rVV10": 1.31, "optB88-vdW": 1.46, "RPBE": 1.52, "range": "0.21 eV, 15% of their mean size (0.15 eV without RPBE)"}, "clean": {"rev-vdW-DF2": 1.94, "r²SCAN+rVV10": 2.07, "optB88-vdW": 1.88, "RPBE": 1.65}}, "reaction_energy_eV": {"covered": {"rev-vdW-DF2": -0.27, "r²SCAN+rVV10": -0.14, "optB88-vdW": -0.3, "RPBE": -0.05, "range": "0.25 eV, 132% of their mean size (0.16 eV without RPBE)", "signs": "agree"}, "clean": {"rev-vdW-DF2": -1.81, "r²SCAN+rVV10": -1.98, "optB88-vdW": -1.73, "RPBE": -1.39}}, "rise_of_the_top_from_the_clean_face_eV": {"rev-vdW-DF2": 1.03, "r²SCAN+rVV10": 1.22, "optB88-vdW": 1.03, "RPBE": 1.19, "range": "0.19 eV, 17% of their mean size (0.19 eV without RPBE)", "signs": "agree"}, "rates": {"about": "By transition-state theory, at kT/h over the highest in free energy of the top and the two sides, with no tunnelling, diffusion or count of equivalent paths. Where two fragments meet, a constant is per site, and is to be multiplied by both coverages. The adsorbate's atoms vibrate harmonically on a rigid slab, with imaginary modes and those under 50 cm⁻¹ raised to that, which understates the entropy of what is loosely bound. They leave out the layer's own vibrations and the entropy of its arrangements.", "°C": [200, 300, 400], "forward": {"rev-vdW-DF2_zero_point_change_to_the_top_eV": -0.04, "rev-vdW-DF2_prefactor_over_the_top_at_300_°C_per_s": "3.9e+11", "log10_rate_constant_per_s": {"rev-vdW-DF2": [0.0, 2.0, 3.5], "r²SCAN+rVV10": [-0.5, 1.7, 3.2], "optB88-vdW": [-0.3, 1.8, 3.3], "RPBE": [-3.6, -0.9, 1.0], "range": [3.6, 2.9, 2.5], "range_without_RPBE": [0.5, 0.3, 0.3]}}, "backward": {"rev-vdW-DF2_zero_point_change_to_the_top_eV": -0.01, "rev-vdW-DF2_prefactor_over_the_top_at_300_°C_per_s": "1.7e+12", "log10_rate_constant_per_s": {"rev-vdW-DF2": [-2.6, 0.0, 1.8], "r²SCAN+rVV10": [-1.6, 0.8, 2.5], "optB88-vdW": [-3.2, -0.5, 1.4], "RPBE": [-3.8, -1.0, 1.0], "range": [2.2, 1.8, 1.5], "range_without_RPBE": [1.6, 1.3, 1.1]}}, "from_the_gas": {"about": "Of an ideal gas that is trapped at every collision, and then either leaves or takes this step, on 15 sites a nm².", "collisions_per_site_and_s_at_10_Pa": [7900.0, 7200.0, 6600.0], "log10_chance_per_collision": {"rev-vdW-DF2": [-12.7, -10.9, -9.7], "r²SCAN+rVV10": [-12.7, -10.9, -9.6], "optB88-vdW": [-12.1, -10.4, -9.2], "RPBE": [-20.2, -17.1, -14.9], "range": [8.1, 6.7, 5.7], "range_without_RPBE": [0.6, 0.5, 0.5]}}}, "in_rev-vdW-DF2": {"apart": {"SiF4*": "no bond to the slab", "F*": "F to 1 Si", "SiF3*": "Si to 1 Si"}, "along_the_path": {"before": {"eV_against_the_top_on_the_structures_mesh": -1.16, "parting_Si2–F4_Å": 1.57, "bonded": "no bond to the slab"}, "top": {"eV_against_the_top_on_the_structures_mesh": 0.0, "parting_Si2–F4_Å": 1.76, "bonded": "Si to 1 Si; F to 1 Si"}, "after": {"eV_against_the_top_on_the_structures_mesh": -0.98, "parting_Si2–F4_Å": 2.72, "bonded": "Si to 1 Si; F to 1 Si"}}, "at_the_top": {"bonds_to_the_slab_Å": {"Si2–Si(l)": [2.58], "F4–Si(l)": [2.08]}, "own_bonds_Å": {"F1–Si2": 1.61, "Si2–F3": 1.62, "Si2–F4": 1.76, "Si2–F5": 1.61}, "bader_charge_e": -0.49, "bader_charges_e": {"F1": -0.83, "Si2": 2.96, "F3": -0.87, "F4": -0.89, "F5": -0.86}, "work_function_eV": {"the_layer_alone": 4.81, "with_it": 5.49}, "wavenumbers_cm-1": "167i 14 52 63 102 139 194 247 327 367 415 467 749 820 875", "structure_Å": "F1 0.00 0.00 5.29; Si2 0.76 0.01 3.87; F3 1.26 -1.53 3.98; F4 -0.63 0.88 3.23; F5 1.94 1.07 4.14; Si(l) 1.44 -0.03 1.39; Si(l) -0.40 2.08 1.56"}}, "notes": ["SiF4* is taken as it lands from the gas, with no full bond from its Si to the slab. A form with one may be much lower, and may be the one in which it lands on another face.", "On the clean face, the saddle's mode hardly changes the reacting F–Si distance, so it's mainly another motion, such as a turn, a slide or an approach to the slab.", "The two faces' tops are bound in unlike ways, so their difference includes a change of path.", "In RPBE the reactant lies above the free molecule at this structure, so barriers and rates from that state mean little there."], "doubts": ["Some of these results are doubtful; see the notes after them."], "notes_on_the_results": {"doubts": ["F* moves distant atoms of the slab or the layer by up to 0.62 Å, so its energy may include a change of the face itself."]}, "run_times": ["a search for a fragment's layers with the learned potential PET-MAD (92 atoms): 1,812 s on 16 vCPUs (AMD EPYC).", "anneals by molecular dynamics, and relaxations with a learned potential, and not DFT (84 atoms): 105 s on one shared H100.", "relaxations with a learned potential, and not DFT (84 atoms): 1 s on one shared H100.", "rev-vdW-DF2 relaxation of a slab in our DFT code, 5 runs (84 atoms): 84 to 318 s each on 16 vCPUs (AMD EPYC, Intel Xeon).", "rev-vdW-DF2 single point on a slab in our DFT code, with a search for lower electronic states, 4 runs (84 to 89 atoms): 30 to 756 s each on 16 vCPUs (AMD EPYC, Intel Xeon).", "a search for a fragment's poses with the learned potential PET-MAD (89 atoms): 624 s on 16 vCPUs (AMD EPYC).", "a search for a step's saddles with the learned potential PET-MAD (89 atoms): 2,157 s on 16 vCPUs (Intel Xeon).", "rev-vdW-DF2 search for a saddle and its ends in our DFT code, with the learned potential PET-MAD choosing the steps (89 atoms): 2,370 s on 16 vCPUs (Intel Xeon).", "r²SCAN+rVV10 single point on a slab in our DFT code, with a search for lower electronic states, 2 runs (84 to 89 atoms): 167 to 225 s each on 16 vCPUs (AMD EPYC, Intel Xeon).", "optB88-vdW single point on a slab in our DFT code, with a search for lower electronic states, 2 runs (84 to 89 atoms): 80 to 183 s each on 16 vCPUs (AMD EPYC, Intel Xeon).", "RPBE single point on a slab in our DFT code, with a search for lower electronic states, 2 runs (84 to 89 atoms): 60 to 106 s each on 16 vCPUs (AMD EPYC, Intel Xeon).", "rev-vdW-DF2 force constants of an adsorbate by finite differences in our DFT code (89 atoms): 1,547 s on 16 vCPUs (Intel Xeon)."]}